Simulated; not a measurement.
{"formula": "Ga2O3", "space_group": "C2/m", "property": "relaxed structure and ground state", "method": {"name": "r²SCANh", "program": "dft", "in_general": "The crystal is relaxed with density functional theory in a plane-wave PAW code, using r²SCANh, a hybrid of r²SCAN with a tenth of exact exchange, with spin. DFT starts from a learned potential's guess (PET-MAD or PET-OMat) where that lies near the starting structure, and from the starting structure too where the guess goes far. A few collinear magnetic orders are tried wherever a moment survives, and the relaxation keeps the starting symmetry unless such an order lowers it. All this is at 0 K, for perfectly ordered crystals, without zero-point energy, spin–orbit coupling, a Hubbard U or long-range dispersion forces. Here r²SCAN relaxes each crystal first and searches its magnetic orders. r²SCANh then relaxes it again on a coarser k-mesh, and its energy is corrected to the usual mesh by the change that r²SCAN shows between the two. That leaves an error of about 2 meV per atom in an insulator, and up to 20 in a metal. Where both functionals give a crystal no moments and a gap of over 0.15 eV, and r²SCAN shows that the coarser mesh displaces its structure, that is corrected in the same way."}, "structure": {"cell": {"a": 12.218, "b": 3.029, "c": 5.793, "beta": 103.82}, "sites": [["Ga", "4i", 0.0905, 0, 0.2947], ["Ga", "4i", 0.3413, 0, 0.1854], ["O", "4i", 0.164, 0, 0.6091], ["O", "4i", 0.1734, 0, 0.0636], ["O", "4i", 0.4963, 0, 0.7563]], "relaxed_in": "r²SCANh", "starting_structure": "a measured one from the Crystallography Open Database", "before_relaxation": {"space_group": "C2/m", "cell": {"a": 12.214, "b": 3.037, "c": 5.798, "beta": 103.83}, "sites": [["Ga", "4i", 0.0905, 0, 0.2946], ["Ga", "4i", 0.3413, 0, 0.186], ["O", "4i", 0.1645, 0, 0.6098], ["O", "4i", 0.1733, 0, 0.0632], ["O", "4i", 0.4959, 0, 0.7566]]}}, "values": {"volume_Å3_per_atom": 10.41, "density_g_per_cm3": 5.98, "formation_energy_eV_per_atom": -2.113, "band_gap_eV": 4.03, "least_direct_gap_eV": 4.05, "magnetic_order": "none"}, "measured": ["Measured at 273 K: a = 12.214 Å, b = 3.037 Å, c = 5.798 Å and β = 103.83° (Åhman et al., Acta Crystallographica C, 1996; COD 2004987). The relaxed volume is 0.3% smaller. In the measured cell, the relaxed fractional coordinates put every atom within 0.01 Å of its measured place."], "notes_on_the_results": {"notes": ["Relaxed Ga₂O₃: space group C2/m, 10 atoms in the primitive cell, 10.41 Å³ per atom, 5.98 g/cm³", "Neighbours: Ga1 has 4 O (3 at 1.83 and 1 at 1.86 Å) [GaO₄ tetrahedron, angles 106 to 120°]. Ga2 has 6 O at 1.93 to 2.07 Å [GaO₆ octahedron, angles 81 to 103°]. O1 has 3 Ga (1 at 1.83 and 2 at 1.94 Å). O2 has 4 Ga (1 at 1.86, 1 at 2.00 and 2 at 2.07 Å). O3 has 3 Ga (2 at 1.83 and 1 at 1.93 Å). The shortest Ga–Ga distance is 3.03 Å.", "Formation energy: −2.113 eV per atom, from α-Ga (space group Cmce) and O₂ molecules.", "Magnetism: no moments.", "r²SCAN had relaxed the crystal to 10.50 Å³ per atom.", "Band gap (r²SCANh): 4.03 eV, indirect, from a point near k = (1, 0.1, −0.5) to Γ. The least direct gap is 4.05 eV, at Γ. On this structure r²SCAN's gap is 3.11 eV, and its least direct gap is 3.14 eV. Here k is in the reciprocal axes of the conventional cell."]}, "run_times": {"this_calculation": ["r²SCAN single point, 4 runs (10 atoms): from 2 s (36 k-points) to 13 s (96 k-points, spin-polarised) on 4 vCPUs, summing to 35 s.", "r²SCAN relaxation (10 atoms, 96 k-points, 6 steps): 18 s on 4 vCPUs (Intel Xeon).", "r²SCANh relaxation (10 atoms, 36 k-points, 4 steps): 49 s on 16 vCPUs (Intel Xeon).", "r²SCAN single point with band energies, 3 runs (10 atoms, 96 k-points): from 4 s (bands at 15 k-points) to 31 s (bands at 179 k-points) on 4 vCPUs (Intel Xeon), summing to 40 s.", "r²SCANh single point with band energies (10 atoms, 72 k-points, bands at 2 k-points): 52 s on 16 vCPUs (Intel Xeon).", "Together these used 33 vCPU-minutes."]}}